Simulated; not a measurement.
{"title": "HCl breaking the last Ge–Ge back bond of (*Ge)GeHF₂, on Ge(111), with one H on each top Ge atom", "sort": "cleavage of the last back bond", "process": "chemical etching, by neutral molecules or atoms in a vacuum, with no ions, light or solvent", "equation": "(*Ge)GeHF₂ + HCl(g) → *GeH + GeHClF₂(g)", "notation": "A star marks an atom that is bound to the rest of the solid, a dot a dangling bond, and (g) one molecule or atom in the gas.", "surface": "Ge(111), with one H on each top Ge atom. In place of one H, a further Ge atom with H, F and F was bound to the surface.", "molecules": ["HCl, hydrogen chloride"], "series": [{"series": "A molecule breaks one of a surface atom's bonds (the proton's relay: none; the surface: Ge(111), with one H on each top Ge atom; the site: 1; the bond: to *Ge (a back bond); the atom's end groups: HF₂; the atom's bonds to the solid: 1; the added atom: Ge)", "what_changes": "the etchant", "here": "HCl"}, {"series": "A molecule breaks one of a surface atom's bonds (the etchant: HCl; the proton's relay: none; the surface: Ge(111), with one H on each top Ge atom; the site: 1; the bond: to *Ge (a back bond); the atom's bonds to the solid: 1; the added atom: Ge)", "what_changes": "the atom's end groups", "here": "HF₂"}], "method": {"slab": "The slab was cut from the bulk crystal, with 3 bilayers and an H-capped back. The lowest bilayer and its H are held. For this record DFT relaxed all but the 27 held atoms of the slab's 75 (Ge₅₅H₁₈F₂), in a periodic cell of 12.00 by 12.00 Å at 120° (1.25 nm²) that is 27.5 Å high. The cell's sides and the held atoms' places were set beforehand, with our DFT code, another plane-wave PAW code.", "dft": "Plane-wave PAW DFT in VASP 6.6.1, with a cutoff of 500 eV, a 2×2 mesh of k-points shifted from Γ by 0.5 and 0.5 of a step, Gaussian smearing of 0.01 eV and a dipole correction. Each gas is one molecule in a box, at the same cutoff. The PAW datasets are VASP's Cl_h, F_GW_new, Ge_GW, Ge_d and H_GW, whose projectors are applied in real space on slabs. Of an element's two, the one with the d shell as valence is for its atoms in the bonds that the search named, those that leave, those bound to N, O or F before the step, and a gas's. Structures were converged on r²SCAN+rVV10's own forces, to 0.045 eV/Å unless a doubt says otherwise, by our optimiser, in which a learned potential only chooses the next point. Each energy is then a single point from a fresh start, with its total moment held at a whole number. Where a closed shell on a slab had orbitals that polarise easily, or a narrow gap, a start with opposed moments was tried too, and a triplet if that won, if the gap was narrow or, in r²SCAN+rVV10, if one atom had filled and empty levels close together. A molecule with a small gap was tried at other total moments. Other methods began from r²SCAN+rVV10's moments, and on a slab kept an open shell's total. The lowest state is given, and that search can miss a lower one. The values in HSE06-D3(BJ), rev-vdW-DF2 and RPBE are such single points on r²SCAN+rVV10's structures, and not those methods' own minima or saddles. RPBE has no dispersion term, so can put a state that dispersion binds, as it does a large adsorbed molecule, far too high. Short launches in RPBE start each run, seed its spins, and print the charges of r²SCAN+rVV10's orbitals, which they then hold still. Their energies and forces, of which VASP can warn, aren't used. HSE06's exact exchange is on VASP's coarser grid (PRECFOCK = Fast), which by an estimate puts about 1% of such cases off by 0.02 to 0.05 eV, or over 10% of a small value.", "search": "Paths were searched with the potential PET-MAD (PET-MAD-S 1.6, learned from r²SCAN without spin), with D3(BJ) added. From 1 choice of reacting atoms it relaxed 96 poses with the bonds half made, tried to climb from 2 of them to saddles, and drove the bonds from 10 other starts, and found 7 paths, repeats included. 4 of the lowest paths were then tried in DFT. The record gives one that runs downhill from the gas if there is one, and otherwise the lowest, preferring those without side reactions. Each saddle has a negative curvature in DFT, and was followed down on both sides. A lower path, or another reaction altogether, may exist. Any barrier between the gas and the path's start wasn't searched for in DFT. Beside those counts, a second search from 22 new starts, with another learned potential, offered DFT two further paths. The path that is given came from it. The lowest product was also sought by a second search, from new starts.", "clusters": "A value “on a cluster” is the slab's in HSE06-D3(BJ), plus the named method's less HSE06-D3(BJ)'s on H11ClF2Ge5, which is cut from each structure around the reacting atoms, with H on its 9 cut bonds. A gas is its own cluster. Those runs are PySCF's, all-electron and scalar-relativistic (X2C), with density fitting and no counterpoise correction. The functionals are in x2c-TZVPPall with added diffuse functions, and the VV10 and rVV10 terms are evaluated on densities that were converged without them. Whatever the cluster leaves out, such as most of a molecule's binding by dispersion, stays the hybrid's. As a test of the cut, the change from r²SCAN+rVV10 to HSE06-D3(BJ) in the barrier differs by 0.03 eV between cluster and slab, or 2% of that value. In six steps of deposition, ωB97M-V's values on a cluster lay a mean 0.07 eV (6%) from its values on the whole slab in our DFT code, mostly binding more, and 0.19 eV (25%) for one adsorption.", "zero_point_terms": "They are harmonic, from the vibrations of 10 atoms at and around the reacting bonds, with all the others held. DFT's are from central differences of 0.03 Å, which soften the turning of an X–H, so that a free H₂'s or HF's reads up to about 200i cm⁻¹. "}, "known_errors": ["Where 17 saddles from the same search were set against experiments, mostly for small molecules on silicon and metals, r²SCAN+rVV10's energy from the gas was off by 0.38 eV on average (70% of their mean size), and too low in 16. Against seven measured activation energies of eliminations from silanes, halodisilanes and germanes in the gas, r²SCAN+rVV10 with zero-point terms was off by 0.18 eV on average (8%), and missed our mark on the changes between like reactions (0.28 eV off, or about 100% of their mean size). On those molecules ωB97M-V (7%) and CCSD(T) (5%) met our marks. The highest step of one atom's removal didn't predict the measured activation energies of eight whole etches of Si and SiO₂, and missed our mark. Three of those, all by halogens or their atoms, had a stage for which no path to a stable product was found, and the other five were off by 0.8 eV on average (about 80%). These checks, and any counts of repeated searches, are from calculations in our DFT code, another code. The quickest 26 of 28 steps that were searched afresh in both codes had the same sort of outcome, though in one a search found only a part of the path. Their r²SCAN+rVV10 barriers and other energies differed by a mean 0.018 eV (under 2%), and by at most 0.05 eV but for two reaction energies (0.13 and 0.28 eV), whose searches probably found different products. The other 2 weren't compared.", "In a random 44 steps with a whole barrier, a harder search from another seed moved that by a mean 0.04 eV (3%), and lowered no highest saddle by over 0.05 eV, but in two it found only a barrier 0.3 or 0.5 eV (5 or 48%) higher. Of eight with a partial or stray path, it lowered one by 1.05 eV (75% of those barriers' mean). Of 11 with no barrier, it gave a saddle in one. ", "Energies are electronic ones, extrapolated to no smearing, with no zero-point, thermal or entropy terms and no spin–orbit coupling. They hold for this slab and coverage, and the slab's size wasn't varied for this case."], "reacting_bonds": {"mechanism_searched": "The reacting Ge atom gains Cl, and the Ge atom from which it parts gains H.", "site_and_mechanism": "directly", "bonds_to_form": ["Ge72–Cl76", "Ge46–H77"], "bonds_to_break": ["Cl76–H77", "Ge72–Ge46"]}, "outcome": "One saddle was found on the path.", "values": [{"quantity": "barrier", "definition": "The energy of the saddle less that of the path's start.", "eV": {"r²SCAN+rVV10": 1.53, "HSE06-D3(BJ)": 1.7, "rev-vdW-DF2": 1.5, "RPBE": 1.81, "ωB97M-V on a cluster": 1.88}, "agreement": "The slab's 3 methods with dispersion span 0.20 eV, or 13% of r²SCAN+rVV10's value.", "zero_point_term_to_add_eV": {"r²SCAN+rVV10": -0.08}}, {"quantity": "saddle's energy from the gas", "definition": "The energy of the saddle less that of the reactants apart. It's negative where the saddle lies below the gas's level.", "eV": {"r²SCAN+rVV10": 1.25, "HSE06-D3(BJ)": 1.41, "rev-vdW-DF2": 1.24, "RPBE": 1.78, "ωB97M-V on a cluster": 1.61}, "agreement": "The slab's 3 methods with dispersion agree on the sign, and span 0.17 eV, or 14% of r²SCAN+rVV10's value. RPBE, without dispersion, has the same sign as r²SCAN+rVV10.", "zero_point_term_to_add_eV": {"r²SCAN+rVV10": -0.04}}, {"quantity": "reverse barrier", "definition": "The energy of the saddle less that of the path's end.", "eV": {"r²SCAN+rVV10": 1.45, "HSE06-D3(BJ)": 1.54, "rev-vdW-DF2": 1.35, "RPBE": 1.87, "ωB97M-V on a cluster": 1.81}, "agreement": "The slab's 3 methods with dispersion span 0.19 eV, or 13% of r²SCAN+rVV10's value.", "zero_point_term_to_add_eV": {"r²SCAN+rVV10": -0.09}}, {"quantity": "adsorption energy", "definition": "The energy of the path's start less that of the reactants apart. It's negative where the gas binds, before it reacts. Only places near the reacting sites were searched.", "eV": {"r²SCAN+rVV10": -0.27, "HSE06-D3(BJ)": -0.29, "rev-vdW-DF2": -0.26, "RPBE": -0.03, "ωB97M-V on a cluster": -0.26}, "agreement": "The slab's 3 methods with dispersion agree on the sign, and span 0.03 eV, or 11% of r²SCAN+rVV10's value.", "zero_point_term_to_add_eV": {"r²SCAN+rVV10": 0.04}}, {"quantity": "reaction energy", "definition": "The energy of the products apart less that of the reactants apart. It's negative where the step releases energy. The surface after was relaxed from this path's end, and may not be in its lowest form.", "eV": {"r²SCAN+rVV10": -0.01, "HSE06-D3(BJ)": 0.12, "rev-vdW-DF2": 0.07, "RPBE": -0.2, "ωB97M-V on a cluster": 0.04}, "agreement": "The slab's 3 methods with dispersion lie on both sides of zero, and span 0.13 eV.", "zero_point_term_to_add_eV": {"r²SCAN+rVV10": 0.04}}, {"quantity": "reaction energy before anything leaves", "definition": "The energy of the path's end less that of the reactants apart.", "eV": {"r²SCAN+rVV10": -0.2, "HSE06-D3(BJ)": -0.13, "rev-vdW-DF2": -0.12, "RPBE": -0.09, "ωB97M-V on a cluster": -0.2}, "agreement": "The slab's 3 methods with dispersion agree on the sign, and span 0.08 eV, or 40% of r²SCAN+rVV10's value. RPBE, without dispersion, has the same sign as r²SCAN+rVV10.", "zero_point_term_to_add_eV": {"r²SCAN+rVV10": 0.06}}, {"quantity": "desorption energy of what leaves", "definition": "The energy of the products apart less that of the path's end. It includes the surface's relaxation afterwards, and no barrier to it was searched for.", "eV": {"r²SCAN+rVV10": 0.19, "HSE06-D3(BJ)": 0.25, "rev-vdW-DF2": 0.18, "RPBE": -0.12, "ωB97M-V on a cluster": 0.23}, "agreement": "The slab's 3 methods with dispersion agree on the sign, and span 0.07 eV, or 37% of r²SCAN+rVV10's value. RPBE, without dispersion, has the opposite sign to r²SCAN+rVV10.", "zero_point_term_to_add_eV": {"r²SCAN+rVV10": -0.02}}], "rate_constants": {"about": "log₁₀ of rates in s⁻¹ over one saddle at one site, by harmonic transition-state theory. Each takes its method's energies, and r²SCAN+rVV10's quantum vibrations of the atoms that the zero-point terms cover, with those under 50 cm⁻¹ raised to that. The spread is that of the methods with dispersion. It isn't the whole error, since tunnelling, other paths, anharmonic motion and the other atoms' entropy are left out. None is given where a barrier is too low for the theory, or from a molecule that the method binds by under 3kT. They haven't been checked against measurements, and aren't rates of growth or etching.", "tables": [{"of": "From the gas over the saddle. It's for a free site and an ideal gas at 1 Torr, and holds while adsorbed molecules mostly desorb again. None is given where they would mostly fill the site.", "rates": [{"celsius": 25, "log10_per_second": {"r²SCAN+rVV10": -17.7, "HSE06-D3(BJ)": -20.2, "rev-vdW-DF2": -17.4, "RPBE": -26.6, "ωB97M-V on a cluster": -23.7}, "spread_in_decades": 6.3}, {"celsius": 250, "log10_per_second": {"r²SCAN+rVV10": -8.8, "HSE06-D3(BJ)": -10.2, "rev-vdW-DF2": -8.6, "RPBE": -13.9, "ωB97M-V on a cluster": -12.2}, "spread_in_decades": 3.6}, {"celsius": 600, "log10_per_second": {"r²SCAN+rVV10": -3.9, "HSE06-D3(BJ)": -4.8, "rev-vdW-DF2": -3.8, "RPBE": -6.9, "ωB97M-V on a cluster": -6.0}, "spread_in_decades": 2.2}]}, {"of": "From the path's start over the saddle. The molecule can desorb instead, so this doesn't rank gases by how readily they react.", "rates": [{"celsius": 25, "log10_per_second": {"r²SCAN+rVV10": -12.6, "HSE06-D3(BJ)": -15.4, "rev-vdW-DF2": -12.1, "RPBE": null, "ωB97M-V on a cluster": -18.5}, "spread_in_decades": 6.4}, {"celsius": 250, "log10_per_second": {"r²SCAN+rVV10": -2.0, "HSE06-D3(BJ)": -3.6, "rev-vdW-DF2": -1.8, "RPBE": null, "ωB97M-V on a cluster": -5.4}, "spread_in_decades": 3.6}, {"celsius": 600, "log10_per_second": {"r²SCAN+rVV10": 3.6, "HSE06-D3(BJ)": 2.6, "rev-vdW-DF2": 3.7, "RPBE": null, "ωB97M-V on a cluster": 1.6}, "spread_in_decades": 2.1}]}, {"of": "Backwards from the path's end over the saddle. The molecule can desorb instead, so this doesn't rank gases by how readily they react.", "rates": [{"celsius": 25, "log10_per_second": {"r²SCAN+rVV10": -10.6, "HSE06-D3(BJ)": -12.1, "rev-vdW-DF2": -9.0, "RPBE": null, "ωB97M-V on a cluster": -16.6}, "spread_in_decades": 7.6}, {"celsius": 250, "log10_per_second": {"r²SCAN+rVV10": -0.6, "HSE06-D3(BJ)": -1.4, "rev-vdW-DF2": 0.4, "RPBE": null, "ωB97M-V on a cluster": -4.0}, "spread_in_decades": 4.4}, {"celsius": 600, "log10_per_second": {"r²SCAN+rVV10": null, "HSE06-D3(BJ)": 4.3, "rev-vdW-DF2": null, "RPBE": null, "ωB97M-V on a cluster": null}}]}]}, "notes": ["A separate search over sites and conformers found no product of this equation alone that lies more than 0.05 eV below this path's."], "states": {"about": "All of these are r²SCAN+rVV10's, unless a key names another method. An atom's number is its place in the cell, and a bonded neighbour is any atom within about 1.3 times the sum of the covalent radii, which at a saddle can be a mere contact. Energies count from the surface before the step, with any arriving gas far away. An imaginary wavenumber is from DFT's curvature along a direction that the optimiser's model gave, so its size is roughly a lower limit. Stiff vibrations are the harmonic ones above 1300 cm⁻¹, of the atoms around the reacting bonds alone. A slab's gap and edges are those of the whole thin slab at its k-points, surface states and underside included, so they aren't the material's own. Those points omit Γ, so they can overstate even the slab's gap, and serve only to compare states. Where a molecule has no bound empty level, its LUMO is a state of its box. The dipole is the whole cell's, and is positive where its positive end is on top. Bader's charges are left out where their basins were doubtful, and on a slab with covalent bonds between like atoms, where their signs can mislead. Hirshfeld's are on another scale, and are usually several times smaller. ", "in_order": [{"state": "the surface before the step", "is": "a minimum", "lengths_Å": {"Ge72–Ge46": 2.42}, "stiff_vibrations_per_cm": [2102], "bonded_neighbours_Å": {"Ge46": "Ge72 2.42, Ge40 2.44, Ge37 2.44, Ge39 2.44", "Ge72": "H73 1.53, F74 1.75, F75 1.75, Ge46 2.42"}, "hirshfeld_charges_e": {"Ge46": 0.0, "Ge72": 0.42}, "gap_eV": {"r²SCAN+rVV10": 1.48, "HSE06-D3(BJ)": 1.82}, "band_edges_from_the_vacuum_eV": {"r²SCAN+rVV10": {"highest_filled": -5.08, "lowest_empty": -3.6}, "HSE06-D3(BJ)": {"highest_filled": -5.27, "lowest_empty": -3.45}}, "dipole_e_Å": -0.27}, {"state": "the arriving gas", "is": "a molecule of HCl", "lengths_Å": {"Cl76–H77": 1.28}, "stiff_vibrations_per_cm": [2979], "bonded_neighbours_Å": {"Cl76": "H77 1.28", "H77": "Cl76 1.28"}, "hirshfeld_charges_e": {"Cl76": -0.11, "H77": 0.11}, "homo_lumo_gap_eV": {"r²SCAN+rVV10": 7.79, "HSE06-D3(BJ)": 8.3}}, {"state": "the path's start", "is": "a minimum", "energy_eV": -0.27, "lengths_Å": {"Ge72–Cl76": 3.9, "Ge46–H77": 4.51, "Cl76–H77": 1.29, "Ge72–Ge46": 2.42}, "stiff_vibrations_per_cm": [2110, 2752], "bonded_neighbours_Å": {"Ge46": "Ge72 2.42, Ge40 2.44, Ge37 2.44, Ge39 2.45", "Ge72": "H73 1.53, F75 1.75, F74 1.77, Ge46 2.42", "Cl76": "H77 1.29", "H77": "Cl76 1.29"}, "hirshfeld_charges_e": {"Ge46": 0.0, "Ge72": 0.42, "Cl76": -0.11, "H77": 0.08}, "gap_eV": {"r²SCAN+rVV10": 1.48, "HSE06-D3(BJ)": 1.82}, "dipole_e_Å": -0.4}, {"state": "the saddle", "is": "a saddle", "energy_eV": 1.25, "lengths_Å": {"Ge72–Cl76": 2.6, "Ge46–H77": 1.88, "Cl76–H77": 1.79, "Ge72–Ge46": 2.77}, "angles_deg": {"H77–Cl76–Ge72": 41, "Ge46–Ge72–Cl76": 85, "Cl76–H77–Ge46": 164, "Ge72–Ge46–H77": 38}, "imaginary_wavenumber_per_cm": 784, "stiff_vibrations_per_cm": [2196], "bonded_neighbours_Å": {"Ge46": "H77 1.88, Ge40 2.44, Ge39 2.45, Ge37 2.46, Ge72 2.77", "Ge72": "H73 1.51, H77 1.72, F74 1.72, F75 1.78, Cl76 2.60, Ge46 2.77", "Cl76": "Ge72 2.60", "H77": "Ge72 1.72, Ge46 1.88"}, "hirshfeld_charges_e": {"Ge46": 0.05, "Ge72": 0.47, "Cl76": -0.2, "H77": -0.01}, "gap_eV": {"r²SCAN+rVV10": 1.46, "HSE06-D3(BJ)": 1.8}, "dipole_e_Å": -0.36}, {"state": "the path's end", "is": "a minimum", "energy_eV": -0.2, "lengths_Å": {"Ge72–Cl76": 2.11, "Ge46–H77": 1.54, "Cl76–H77": 2.96, "Ge72–Ge46": 4.32}, "stiff_vibrations_per_cm": [2110, 2221], "bonded_neighbours_Å": {"Ge46": "H77 1.54, Ge39 2.43, Ge37 2.43, Ge40 2.43", "Ge72": "H73 1.51, F74 1.72, F75 1.72, Cl76 2.11", "Cl76": "Ge72 2.11", "H77": "Ge46 1.54"}, "hirshfeld_charges_e": {"Ge46": 0.05, "Ge72": 0.57, "Cl76": -0.08, "H77": -0.08}, "gap_eV": {"r²SCAN+rVV10": 1.49, "HSE06-D3(BJ)": 1.82}, "dipole_e_Å": 0.41}, {"state": "the surface after the step", "is": "a minimum", "lengths_Å": {"Ge46–H77": 1.54}, "stiff_vibrations_per_cm": [2037], "bonded_neighbours_Å": {"Ge46": "H77 1.54, Ge40 2.44, Ge39 2.44, Ge37 2.44", "H77": "Ge46 1.54"}, "hirshfeld_charges_e": {"Ge46": 0.05, "H77": -0.06}, "gap_eV": {"r²SCAN+rVV10": 1.49, "HSE06-D3(BJ)": 1.82}, "band_edges_from_the_vacuum_eV": {"r²SCAN+rVV10": {"highest_filled": -4.69, "lowest_empty": -3.2}, "HSE06-D3(BJ)": {"highest_filled": -4.87, "lowest_empty": -3.05}}, "dipole_e_Å": 0.0}, {"state": "the leaving gas", "is": "a molecule of GeHClF₂", "lengths_Å": {"Ge72–Cl76": 2.11}, "stiff_vibrations_per_cm": [2226], "bonded_neighbours_Å": {"Ge72": "H73 1.51, F75 1.72, F74 1.72, Cl76 2.11", "Cl76": "Ge72 2.11"}, "hirshfeld_charges_e": {"Ge72": 0.57, "Cl76": -0.1}, "homo_lumo_gap_eV": {"r²SCAN+rVV10": 7.09, "HSE06-D3(BJ)": 8.09}}]}, "structures": {"about": "Positions in Å of the reacting groups and the atoms that hold them, with the vacuum along +z. The minima and saddles are r²SCAN+rVV10's. The slab is periodic in its plane, so two bonded atoms may be printed a cell apart.", "the path's start": "Ge37 1.97 8.10 14.06; Ge39 4.01 4.60 14.06; Ge40 6.03 8.10 14.03; Ge46 4.00 6.94 14.76; Ge72 4.13 6.90 17.17; H73 4.35 8.08 18.13; F74 2.66 6.13 17.79; F75 5.35 5.72 17.59; Cl76 0.98 8.55 18.76; H77 1.51 7.41 18.48", "the saddle": "Ge37 1.95 8.11 14.09; Ge39 4.01 4.56 14.10; Ge40 6.06 8.10 14.07; Ge46 4.01 6.93 14.73; Ge72 4.50 6.53 17.43; H73 5.10 7.40 18.52; F74 3.72 5.07 17.90; F75 5.97 5.79 16.75; Cl76 2.28 7.84 17.79; H77 3.35 7.34 16.43", "the path's end": "Ge37 2.00 8.08 14.04; Ge39 4.00 4.61 14.05; Ge40 6.01 8.08 14.06; Ge46 4.00 6.92 14.80; Ge72 4.48 6.54 19.08; H73 4.86 6.21 20.50; F74 3.69 5.20 18.35; F75 5.90 6.79 18.14; Cl76 3.25 8.24 18.89; H77 3.96 6.93 16.33"}, "run_times": ["relaxations with the learned potential PET-MAD and D3(BJ) (75 atoms): 61 s on 8 vCPUs (AMD EPYC).", "search for the step's paths with the learned potential PET-MAD and D3(BJ) (77 atoms): 1,619 s on 16 vCPUs (Intel Xeon).", "starts for a second search with the learned potential PET-MAD and D3(BJ) (77 atoms): 258 s on 8 vCPUs (AMD EPYC).", "searches for saddles and their ends with a learned potential, and not DFT (77 atoms): 228 s on one shared H100.", "single points on a second search's paths with the learned potential PET-MAD and D3(BJ) (77 atoms): 79 s on 4 vCPUs (Intel Xeon).", "search for the lowest product with the learned potential PET-MAD and D3(BJ) (77 atoms): 67 s on 16 vCPUs (AMD EPYC).", "first guesses at the step's saddles with the learned potential PET-MAD and D3(BJ) (77 atoms): 205 s on 16 vCPUs (AMD EPYC).", "relaxations with a learned potential, and not DFT (72 atoms): 6 s on one shared H100.", "checks of the proposed structures with the learned potential PET-MAD and D3(BJ) (77 atoms): 24 s on 8 vCPUs (AMD EPYC).", "single points of a molecule or a capped cluster in HSE06-D3(BJ), ωB97M-V, r²SCAN+rVV10, in a triple-zeta basis, in PySCF, 4 runs (17 to 19 atoms): 123 to 222 s each on 16 vCPUs (AMD EPYC, Intel Xeon).", "single points of a molecule or a capped cluster in HSE06-D3(BJ), ωB97M-V, r²SCAN+rVV10, in a triple-zeta basis, in PySCF, 3 runs (2 to 14 atoms): 6 to 96 s each on 8 vCPUs (AMD EPYC, Intel Xeon)."]}